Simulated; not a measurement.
{"formula": "Ca3SiO", "space_group": "Pnma", "property": "effective masses", "method": {"name": "r²SCAN without spin–orbit coupling or phonons, as the bare bands' conductivity masses, averaged over each edge's carriers at 300 K", "program": "The DFT code and BoltzTraP2 26.3.1"}, "notes": ["A carrier's mass is the harmonic mean over directions.", "The distance to the next band is the least at one k-point, among the states within 0.1 eV of the edge."], "caution": "Some of these results are doubtful; see the notes after them.", "structure": {"cell": {"a": 6.638, "b": 9.397, "c": 6.656}, "sites": [["Ca", "4c", -0.0017, 0.25, 0.0343], ["Ca", "8d", 0.2362, 0.5176, 0.2638], ["Si", "4c", 0.0056, 0.25, 0.5007], ["O", "4a", 0, 0, 0]], "relaxed_in": "r²SCAN", "starting_structure": "a measured one from the Crystallography Open Database"}, "values": {"electron_mass_mₑ": 0.15, "electron_masses_by_direction_mₑ": {"along b": 0.15, "along a": 0.15, "along c": 0.16}, "electron_density_of_states_mass_mₑ": 0.32, "effective_density_of_conduction_states_at_300_K_per_cm3": 4.5e+18, "conduction_bottom_at": "Γ", "distance_to_the_next_conduction_band_eV": 0.0, "hole_mass_mₑ": 0.17, "hole_masses_by_direction_mₑ": {"along b": 0.16, "along c": 0.17, "along a": 0.17}, "hole_density_of_states_mass_mₑ": 0.35, "effective_density_of_valence_states_at_300_K_per_cm3": 5.3e+18, "valence_top_at": "Γ", "distance_to_the_next_valence_band_eV": 0.0}, "ground_state": {"method": "r²SCAN", "program": "dft", "energy_above_hull_meV_per_atom": 0, "magnetic_order": "none"}, "notes_on_the_results": {"notes": ["Two bands meet at the conduction bottom.", "The gap of these bands, 0.33 eV, is well under HSE06's with spin–orbit coupling, 0.60, so a light band's mass is probably too light.", "The remaining notes are on the crystal's structure and ground state.", "In r²SCAN, a gap as narrow as this crystal's is often half the real one, or less."], "on_the_method": {"known_error": "These bands' gap is far from HSE06's, which our tests don't cover, and a light band's mass can then be off by a factor of two or more."}}, "run_times": {"this_property": ["r²SCAN single point with band energies, 6 runs (20 atoms, 72 k-points): from 15 s (bands at 83 k-points) to 35 s (bands at 320 k-points) on 16 vCPUs, summing to 2.5 min.", "BoltzTraP2, band interpolation and Boltzmann transport (20 atoms, 5 bands, 508 irreducible k-points): 11 s on 4 vCPUs (AMD EPYC).", "Together these used 41 vCPU-minutes."]}}